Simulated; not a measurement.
{"formula": "Ta2Au", "space_group": "Fmmm", "property": "orbital make-up of the electronic states", "method": {"name": "r²SCAN, with Löwdin's projections of the states", "program": "our DFT code", "known_error": "In our tests on 61 crystals, our DFT code and VASP agreed within 0.05 eV on a centre and 1 point on a share nine times in ten, but another choice of orbitals often changes a share by 10 to 60% of itself, and typically moves a centre by 0.1 eV, or by 0.3 for an early metal's d and 0.7 for a metal's p."}, "notes": ["Our DFT code projects the states on free atoms' orbitals, made orthogonal by Löwdin's method, and our own script averages over energy, so counts and shares are approximate.", "A shell's centre is the mean energy of the middle 80% of its filled states, over all its element's atoms, and its marks are the means around their 10% and 90% points. Its count includes its share of the bonds, so a formally empty shell has one too.", "Energies are from the Fermi level, and states are counted down to −12 eV, or −17 for Ta 5d. A shell may have gaps between its marks, so its centre is a mean and needn't be a level. Weight in a distant band can pull a mark far out, and the centre too.", "Densities of states are of both spins, and are converged to about 5%, except beside narrow peaks and in dips. Those at the Fermi level are averaged over about 0.1 eV, so beside a steep edge they take in its tail.", "The rest of the states lies in shells that aren't named, such as most elements' outer s, or in no orbital, as between the atoms. Most metals' empty p shells aren't projected on, so their neighbours' counts and shares take in part of that weight.", "These states are calculated without spin–orbit coupling, which would split Au 5d and Ta 5d."], "values": {"filled_shells": {"Ta 5d": {"electrons_per_atom": 4.1, "centre_eV": -2.09, "lower_mark_eV": -5.2, "upper_mark_eV": -0.5}, "Au 5d": {"electrons_per_atom": 9.5, "centre_eV": -5.37, "lower_mark_eV": -6.8, "upper_mark_eV": -3.2}}, "states_at_the_fermi_level_per_eV_per_atom": 0.56, "mean_states_per_eV_per_atom_in_ranges_from_the_fermi_level": {"−1.5 to 0 eV": 0.9, "−0.3 to 0 eV": 0.7, "0 to 0.3 eV": 0.5, "0 to 1.5 eV": 0.55}, "shares_at_the_fermi_level_percent": {"Ta 5d": 73, "Au 5d": 7, "the rest": 21}, "states_at_the_fermi_level_per_eV_per_atom_of_its_element": {"Ta 5d": 0.61, "Au 5d": 0.11}}, "structure": {"cell": {"a": 3.657, "b": 4.302, "c": 13.393}, "sites": [["Ta", "8i", 0, 0, 0.3333], ["Au", "4a", 0, 0, 0]], "relaxed_in": "r²SCAN", "starting_structure": "a calculated one from the Open Quantum Materials Database"}, "ground_state": {"method": "r²SCAN", "program": "our DFT code", "energy_above_hull_meV_per_atom": 32, "magnetic_order": "none"}, "notes_on_the_results": {"notes": ["Within 1.5 eV of the Fermi level the density of states, per eV and atom and averaged over about 0.1 eV, is highest (1.16) at −1.45 eV. Within 1.5 eV of the Fermi level it is lowest (0.38) at the upper end of that range."]}, "run_times": {"this_property": ["Our DFT code, r²SCAN single point with density of states (3 atoms, 13×13×13 k-mesh, 24×24×24 k-mesh for the density of states): 21 s on 16 vCPUs (Intel Xeon)."]}}